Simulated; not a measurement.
{"formula": "ZrTi3N4", "space_group": "Cmmm", "property": "Bader charges", "method": {"name": "r²SCAN, with Bader's analysis of the density", "program": "our DFT code", "known_error": "In our tests on over 100 crystals, our DFT code's and VASP's mean charges of an element differed by 0.01 e in the median, and by about 0.3 e at most, in perchlorates, where our DFT code's match a calculation with all the electrons."}, "notes": ["Sites are numbered by element in the order of the structure's list, and are given only where an element's atoms differ by 0.05 e or more.", "A Bader charge is not an oxidation state: in a salt it's usually smaller, and in an alloy it also counts how the atoms share the space.", "Our own script averages the atoms' charges, and gives any maximum of the density on a bond between two like atoms of a non-metal or metalloid to those atoms.", "Electrons between the atoms, as in an electride, count as an atom's unless the density has a maximum there."], "structure": {"cell": {"a": 6.127, "b": 8.66, "c": 3.066}, "sites": [["Zr", "2a", 0, 0, 0], ["Ti", "2b", 0.5, 0, 0], ["Ti", "4f", 0.25, 0.25, 0.5], ["N", "4h", 0.2618, 0, 0.5], ["N", "4i", 0, 0.2559, 0]], "relaxed_in": "r²SCAN", "starting_structure": "a calculated one from the Alexandria database"}, "values": {"mean_charges_e": {"Zr": 2.04, "Ti": 1.82, "N": -1.87}, "charges_of_unlike_sites_e": {"Ti1": 1.87, "Ti2": 1.79}, "mean_basin_volumes_Å3": {"Zr": 10.5, "Ti": 8.0, "N": 11.7}}, "ground_state": {"method": "r²SCAN", "program": "our DFT code", "energy_above_hull_meV_per_atom": 53, "magnetic_order": "none"}, "run_times": {"this_property": ["Our DFT code, r²SCAN single point with Bader charges (8 atoms, 1,024 k-points): 27 s on 4 vCPUs (Intel Xeon)."]}}